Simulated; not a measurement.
{"formula": "ZnSn2O5", "space_group": "Cmcm", "property": "point defect", "of": {"defect": "Fe on Sn's site"}, "method": {"name": "HSE06 supercell at one k-point, with the atoms held where r²SCAN left them after a search in PBEsol, and corrected for its size", "program": "VASP 6.6.1, with our DFT code for the band gap and the permittivities, and pydefect 0.10.1 for the correction", "known_error": "Twelve levels of V to Ni in five semiconductors, none an oxide or halide, lay 0.2 eV too near the valence band on average and up to 0.75."}, "notes": ["Charges from +2 to −4 were calculated, in a supercell of 80 atoms whose images lie 10.3 Å apart. There, at one mean-value k-point, away from Γ, VASP relaxed 37 defect structures with PBEsol, and then, with r²SCAN, the best at each charge that the defect held. A relaxation stops, often at its first step in the second functional, once it is predicted to gain under 4 meV more in the first or 8 meV in the second, and that gain is counted. One that runs out of steps may have up to 50 meV left. The size correction (after Kumagai and Oba) uses a static permittivity of 9.2 to 15.7 by axis.", "VASP then ran HSE06 on six of the defect's structures and on the perfect cell, with the atoms held. Those are the states that were stable in r²SCAN or might become so, with any other spin that lay lowest in PBEsol but that neither of the two could hold, and the hybrid hasn't tested any other charge. The valence-band top is the perfect cell's highest level, moved by r²SCAN's step from its k-point to the true top, and the gap of 2.7 eV is HSE06's by our DFT code. These values leave out spin–orbit coupling, which hardly changes the ground state's gap.", "Only the nearest neighbours are listed, so longer bonds may be left out.", "The remaining notes are on the crystal's structure and ground state.", "The gap of an oxide of Zn, Cd, In or tetravalent Sn in r²SCAN is often half the real one."], "caution": "Some of these results are doubtful; see the notes after them.", "structure": {"cell": {"a": 3.937, "b": 10.326, "c": 10.28}, "sites": [["Zn", "4c", 0, 0.1823, 0.25], ["Sn", "8f", 0, 0.1368, 0.567], ["O", "4c", 0, 0.7752, 0.25], ["O", "8f", 0, 0.0513, 0.1135], ["O", "8f", 0, 0.3076, 0.06]], "relaxed_in": "r²SCAN", "starting_structure": "a calculated one from the Alexandria database"}, "values": {"host_band_gap_eV": 2.74, "stable_charges": [1, 0, -1], "further_charges_may_be_stable": true, "transition_levels": [{"charges": "+1/0", "above_valence_band_eV": 0.13, "below_conduction_band_eV": 2.61}, {"charges": "0/-1", "above_valence_band_eV": 0.9, "below_conduction_band_eV": 1.84}]}, "ground_state": {"method": "r²SCAN", "program": "our DFT code", "energy_above_hull_meV_per_atom": 85, "magnetic_order": "none"}, "notes_on_the_results": {"notes": ["As the Fermi level rises through the gap, the defect's charge goes from +1 to 0, then −1. (+1/0) lies 0.13 eV above the valence-band top and 2.61 eV below the conduction-band bottom. (0/−1) lies 0.90 eV above the valence-band top and 1.84 eV below the conduction-band bottom.", "Counting from the valence-band top, the study from r²SCAN's energies, in the same gap, has (+1/0) at 0.92 eV; (0/−1) at 1.64 eV.", "At a charge of −1, with five unpaired electrons and 87% of the atoms' spin on one Fe, it has 6 O at 1.90 to 2.27 Å, where Sn had 6 O at 2.00 to 2.19 Å. At a charge of 0, with four unpaired electrons and 89% of the atoms' spin on one Fe, it has 6 O at 1.79 to 2.09 Å, where Sn had 6 O at 2.00 to 2.19 Å. At a charge of +1, with three unpaired electrons and 87% of the atoms' spin on one Fe, it has 6 O at 1.77 to 1.95 Å, where Sn had 6 O at 2.00 to 2.19 Å.", "In HSE06 some of the charge is in a band at a charge of −2 and −4, so those are left out.", "At a charge of +2 the run of a structure that isn't among the stable ones in r²SCAN didn't finish soundly, and is left out.", "Where Fe has a partly filled d or f shell, its levels are less sure, since its structures and spins come from semilocal functionals, and a hybrid too can misplace such a shell. At a charge of +2 a state with two unpaired electrons lay lowest in PBEsol, but had some of its charge in a band. So the one that was kept, with no unpaired electrons, may be an excited state, and that charge more stable than it seems.", "HSE06 often makes so wide a gap too narrow, by a few tenths of an eV or, in the widest, by over 2 eV, so levels may lie further from one edge or both than is given, and one just inside the true gap may be missed."]}, "run_times": {"this_property": ["Our DFT code, r²SCAN single point (16 atoms, 48 k-points): 11 s on 4 vCPUs (Intel Xeon Platinum 8259CL).", "Our DFT code, HSE06 single point with band energies (16 atoms, 81 k-points, bands at 3 k-points): 83 s on 16 vCPUs (Intel Xeon).", "Our DFT code, r²SCAN single point with band energies (16 atoms, 96 k-points, bands at 4 k-points): 12 s on 4 vCPUs (Intel Xeon 6975P-C).", "Our DFT code, r²SCAN DFPT Γ-point phonons, permittivity and Born charges with their ground state (16 atoms, 80 k-points, further k-points of its own for the field's response): 6.0 min on 4 vCPUs (Intel Xeon Platinum 8488C).", "pydefect, finite-size charge corrections, 44 runs: 2 to 3 s each on 4 vCPUs (AMD EPYC), summing to 1.7 min.", "Its runs, timed or not, include those on the perfect crystal, and the semilocal search for the defect's structures."]}}